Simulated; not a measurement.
{"material": "Hf₃Si₂ on InAlP₂(110)", "family": "semiconductors under one contact", "design": {"semiconductor": "InAlP2", "face": "(110)", "contact": "Hf3Si2"}, "name": "Hf₃Si₂ on InAlP₂(110)", "semiconductor": "InAlP2", "semiconductor_face": "(110)", "contact": "Hf3Si2", "contact_structure": "U₃Si₂ type", "contact_space_group": "P4/mbm", "spin": "none, so any magnetic order is left out", "terminating_element": null, "segregated_element": null, "method": "Periodic cells of alternating semiconductor and contact, each with two interfaces and its own orientation of the contact, which takes the strain. The learned potential PET-MAD chose each cell's endings and arrangement. Our DFT code then relaxed all but the semiconductor's middle in r²SCAN (PAW, 480 eV). A barrier joins r²SCAN's Fermi level to the bulk's HSE06 band edges through the electrostatic potential in that middle, with spin–orbit coupling in the valence edge. It and the interface energy are means of the cell's two interfaces. The interface energy is against the bulk semiconductor and the strained contact, whose strain energy is the learned potential's, at the chemical potentials given, which are in the middle of any range that is left free, and against the pure element for any added atoms. That with no reservoir has each cell at the potentials that favour it least, of those that the two crystals allow with the difference between the two mixed elements held as given. A relaxation has settled once its forces are under 0.12 eV/Å and the next step promises under 0.03 eV, or once they are under 0.35 eV/Å and two steps have gained under 0.03 eV.", "check_against_measurements": {"summary": "The calculated electron barriers were compared with 84 published values, for cleanly laid metals and a few silicides on 16 semiconductors, and their difference between two semiconductors under one contact was 0.42 eV off (root mean square), or 0.38 eV without two partly finished cases. Diamond, SiC, GaN and ZnO were then set aside, as their barriers had been 0.6 to 1.2 eV off in separate checks of changing the contact, and on the other eleven it was 0.30 eV off, against 0.58 eV for predicting none, with barriers that were 0.16 eV too low on average, and nearly 0.4 eV on ZnS, ZnTe and CdTe. The difference between two contacts on one III–V crystal was worse than predicting none, and so was that between two nitrides or other such compounds on Si or Ge. On Ge, counting a later comparison, six of the seven contacts that were calculated under 0.35 eV measure 0.49 to 0.60. The ordered alloys, InAs, GaSb, AlSb, AlP, BP, BAs, BeTe, CdSe, the polar faces of CdS, compound contacts on any of these but Si and Ge, hole barriers, interface energies and the effect of changing the face are unchecked.", "properties": {"electron barrier": {"bar": "missed, with an error in a change of 0.42 eV, against a bar of 0.40 and 1.50 for predicting no change, once two partly finished cases are counted", "least_change_taken_as_resolved": "0.45 eV"}}, "failed": {"a barrier's change between two contacts on one III–V crystal": "an error in a change of 0.22 eV, against a bar of 0.40 and 0.17 for predicting no change", "a barrier's change between two nitrides or other such compounds on Si or Ge": "an error in a change of 0.36 eV, against a bar of 0.40 and 0.26 for predicting no change"}}, "notes": ["with one cell, the barrier is that of the arrangement found, and another search could give a different one", "every interface is clean and at 0 K; the search lets the outer 3 to 4 Å of each crystal mix, which for a reactive metal can take up most or all of the contact, as that may be only 11 Å thick", "the search is short and can miss the lowest arrangement, and the barriers have no image lowering or band bending", "the k-mesh is shifted to leave out the zone's centre, so states at a band's very edge aren't sampled; a negative barrier means that the Fermi level lies in the band, and its size is rough", "VASP supplied the band edges' small steps from the k-mesh to the true extrema, and the spin–orbit shift", "the two mixed elements' chemical potentials differ as the energies of formation of InP and AlP do, or as nearly as the contact allows", "InAlP₂ is an ordered crystal, which stands for the alloy with equal parts"], "electron_barrier_eV": 0.9, "hole_barrier_eV": 1.33, "hse06_band_gap_eV": 2.23, "interface_energy_J_per_m2": 0.74, "interface_energy_with_no_reservoir_J_per_m2": 1.32, "values_are": "means over the cells", "cells_without_a_result": 0, "barrier_standard_error_eV": 0.14, "barrier_standard_error_is": "from the 0.14 eV by which such a contact's cells usually scatter", "chemical_potentials_against_the_elements_eV": {"In": -0.36, "Al": -1.1, "P": -0.36, "Hf": -0.7, "Si": -1.05}, "cells": [{"contact_face": "(110)", "contact_strains_percent": [-0.7, -4.9], "area_angstrom2": 68.5, "formula": "Al18Hf30In21P41Si16", "electron_barrier_eV": 0.9, "hole_barrier_eV": 1.33, "interface_energy_J_per_m2": 0.74, "rough_electron_barriers_at_the_semiconductors_upper_and_lower_faces_from_the_field_in_its_middle_eV": [0.96, 0.84], "k_mesh": [4, 4, 1], "largest_force_eV_per_angstrom": 0.086, "relaxation_settled": true, "thickest_mixed_layer_angstrom": 0.8, "contact_atoms": 46, "contact_atoms_over_3.6_angstrom_from_the_semiconductors": 27, "structure_from_the_learned_potential": {"lattice_angstrom": [[4.012, 5.692, 0.0], [-8.024, 5.692, 0.0], [3.195, 0.379, 38.384]], "species": ["Si", "Si", "Si", "Si", "Hf", "Hf", "Hf", "Hf", "Si", "Si", "Hf", "Hf", "Hf", "Hf", "Hf", "Hf", "Hf", "Hf", "P", "P", "P", "In", "P", "P", "In", "In", "Al", "P", "P", "Al", "P", "Al", "In", "In", "P", "In", "P", "P", "Al", "P", "Al", "P", "Al", "P", "In", "In", "In", "P", "P", "P", "Al", "P", "Al", "P", "Al", "P", "In", "In", "In", "P", "P", "P", "Al", "P", "Al", "P", "Al", "P", "In", "In", "In", "P", "P", "P", "Al", "P", "Al", "P", "Al", "P", "P", "P", "P", "In", "In", "In", "P", "Al", "Al", "Al", "P", "P", "P", "P", "In", "In", "P", "Hf", "Hf", "Hf", "In", "Hf", "Hf", "Hf", "Si", "Si", "Hf", "Si", "Hf", "Si", "Si", "Hf", "Hf", "Si", "Si", "Si", "Hf", "Hf", "Hf", "Hf", "Hf", "Hf", "Hf", "Hf", "Si", "Si"], "cartesian_positions_angstrom": [[-0.298, 2.062, -17.22], [-4.318, 9.167, -17.22], [-6.32, 6.327, -17.221], [1.705, 4.906, -17.199], [-3.689, 6.594, -17.143], [-0.921, 4.642, -17.129], [-1.681, 9.436, -17.119], [1.077, 7.488, -17.114], [-3.3, 4.221, -15.868], [-1.316, 7.012, -15.852], [3.726, 5.599, -15.557], [1.706, 2.766, -15.55], [-1.216, 2.838, -14.651], [-3.392, 8.464, -14.611], [-5.388, 5.63, -14.595], [0.73, 5.609, -14.5], [-0.394, 8.535, -13.903], [-2.366, 5.648, -13.766], [0.582, 1.348, -13.648], [2.663, 4.253, -13.63], [-0.512, 4.5, -12.419], [-5.248, 7.646, -12.311], [-2.144, 7.673, -12.217], [-4.249, 4.797, -12.18], [-2.15, 2.291, -12.052], [-3.014, 10.273, -12.15], [-0.086, 5.483, -10.23], [-2.033, 6.952, -10.137], [1.993, 6.75, -9.933], [-4.066, 5.667, -9.973], [-5.934, 7.14, -9.916], [-3.865, 11.414, -9.929], [-2.015, 2.783, -8.04], [-1.982, 8.497, -8.066], [-0.064, 4.393, -8.082], [-5.995, 8.671, -7.939], [-3.996, 4.353, -8.018], [-3.93, 10.103, -7.972], [-4.012, 5.692, -6.018], [-2.006, 6.986, -6.018], [-8.024, 5.692, -6.018], [-6.018, 6.986, -6.018], [0.0, 5.692, -6.018], [2.006, 6.986, -6.018], [-2.006, 8.538, -4.012], [2.006, 2.846, -4.012], [-2.006, 2.846, -4.012], [-4.012, 4.398, -4.012], [-4.012, 10.09, -4.012], [0.0, 4.398, -4.012], [-4.012, 5.692, -2.006], [-2.006, 6.986, -2.006], [-8.024, 5.692, -2.006], [-6.018, 6.986, -2.006], [0.0, 5.692, -2.006], [2.006, 6.986, -2.006], [-2.006, 8.538, 0.0], [2.006, 2.846, 0.0], [-2.006, 2.846, 0.0], [-4.012, 4.398, 0.0], [-4.012, 10.09, 0.0], [0.0, 4.398, 0.0], [-4.012, 5.692, 2.006], [-2.006, 6.986, 2.006], [-8.024, 5.692, 2.006], [-6.018, 6.986, 2.006], [0.0, 5.692, 2.006], [2.006, 6.986, 2.006], [-2.006, 8.538, 4.012], [2.006, 2.846, 4.012], [-2.006, 2.846, 4.012], [-4.012, 4.398, 4.012], [-4.012, 10.09, 4.012], [0.0, 4.398, 4.012], [-4.012, 5.692, 6.018], [-2.006, 6.986, 6.018], [-8.024, 5.692, 6.018], [-6.018, 6.986, 6.018], [0.0, 5.692, 6.018], [2.006, 6.986, 6.018], [-3.989, 10.035, 7.958], [-4.04, 4.42, 7.973], [-0.006, 4.358, 8.083], [-2.045, 2.89, 7.977], [-1.973, 8.528, 8.014], [-6.008, 8.484, 8.162], [1.962, 6.834, 9.8], [-3.954, 11.417, 9.86], [-4.008, 5.787, 9.89], [-0.095, 5.587, 10.144], [-2.002, 7.036, 10.038], [-6.02, 7.047, 10.398], [-4.399, 10.09, 11.708], [-3.537, 4.488, 11.769], [-2.007, 2.229, 11.976], [-2.595, 8.452, 12.219], [-0.049, 4.537, 12.413], [-5.272, 5.949, 12.867], [2.003, 3.272, 13.4], [-2.068, 5.892, 13.53], [3.824, 5.994, 13.709], [-0.15, 8.794, 13.781], [0.888, 6.0, 14.495], [-1.104, 3.133, 14.555], [-4.071, 7.473, 14.696], [-2.126, 10.134, 14.912], [-6.488, 6.961, 16.071], [0.912, 3.852, 16.132], [-3.75, 5.044, 16.119], [-1.094, 5.263, 16.16], [-3.106, 2.431, 16.224], [-4.506, 9.798, 16.205], [-1.748, 7.834, 16.231], [-1.14, 1.033, 16.313], [-2.108, 10.29, 17.398], [-4.158, 7.402, 17.389], [-1.106, 3.16, 17.939], [0.881, 5.979, 17.95], [3.908, 6.004, 18.696], [1.876, 3.134, 18.674], [-0.103, 8.851, 18.698], [-2.13, 5.974, 18.681], [-5.134, 5.997, 19.452], [-3.13, 8.842, 19.424], [1.894, 7.422, 20.003], [-0.116, 4.567, 20.003]]}, "structure_relaxed_in_r2scan": {"lattice_angstrom": [[4.012, 5.692, 0.0], [-8.024, 5.692, 0.0], [3.207, 0.419, 38.446]], "species": ["Si", "Si", "Si", "Si", "Hf", "Hf", "Hf", "Hf", "Si", "Si", "Hf", "Hf", "Hf", "Hf", "Hf", "Hf", "Hf", "Hf", "P", "P", "P", "In", "P", "P", "In", "In", "Al", "P", "P", "Al", "P", "Al", "In", "In", "P", "In", "P", "P", "Al", "P", "Al", "P", "Al", "P", "In", "In", "In", "P", "P", "P", "Al", "P", "Al", "P", "Al", "P", "In", "In", "In", "P", "P", "P", "Al", "P", "Al", "P", "Al", "P", "In", "In", "In", "P", "P", "P", "Al", "P", "Al", "P", "Al", "P", "P", "P", "P", "In", "In", "In", "P", "Al", "Al", "Al", "P", "P", "P", "P", "In", "In", "P", "Hf", "Hf", "Hf", "In", "Hf", "Hf", "Hf", "Si", "Si", "Hf", "Si", "Hf", "Si", "Si", "Hf", "Hf", "Si", "Si", "Si", "Hf", "Hf", "Hf", "Hf", "Hf", "Hf", "Hf", "Hf", "Si", "Si"], "cartesian_positions_angstrom": [[-0.293, 2.026, -17.239], [-4.328, 9.138, -17.244], [-6.333, 6.294, -17.247], [1.7, 4.86, -17.214], [-3.692, 6.559, -17.168], [-0.929, 4.609, -17.152], [-1.678, 9.402, -17.169], [1.08, 7.447, -17.145], [-3.307, 4.169, -15.901], [-1.307, 6.997, -15.892], [3.715, 5.557, -15.544], [1.714, 2.714, -15.532], [-1.236, 2.822, -14.679], [-3.36, 8.456, -14.69], [-5.397, 5.563, -14.662], [0.696, 5.545, -14.536], [-0.396, 8.506, -13.88], [-2.394, 5.643, -13.821], [0.56, 1.32, -13.624], [2.665, 4.212, -13.607], [-0.517, 4.557, -12.374], [-5.194, 7.56, -12.392], [-2.163, 7.624, -12.183], [-4.256, 4.803, -12.172], [-2.053, 2.346, -12.047], [-3.024, 10.207, -12.159], [-0.095, 5.518, -10.193], [-2.056, 6.944, -10.075], [1.984, 6.764, -9.943], [-4.086, 5.68, -9.943], [-5.94, 7.157, -9.972], [-3.866, 11.425, -9.955], [-2.008, 2.783, -8.045], [-1.996, 8.516, -8.052], [-0.055, 4.392, -8.06], [-5.994, 8.654, -7.966], [-3.997, 4.348, -7.999], [-3.944, 10.118, -7.977], [-4.012, 5.692, -6.018], [-2.006, 6.986, -6.018], [-8.024, 5.692, -6.018], [-6.018, 6.986, -6.018], [0.0, 5.692, -6.018], [2.006, 6.986, -6.018], [-2.006, 8.538, -4.012], [2.006, 2.846, -4.012], [-2.006, 2.846, -4.012], [-4.012, 4.398, -4.012], [-4.012, 10.09, -4.012], [0.0, 4.398, -4.012], [-4.012, 5.692, -2.006], [-2.006, 6.986, -2.006], [-8.024, 5.692, -2.006], [-6.018, 6.986, -2.006], [0.0, 5.692, -2.006], [2.006, 6.986, -2.006], [-2.006, 8.538, 0.0], [2.006, 2.846, 0.0], [-2.006, 2.846, 0.0], [-4.012, 4.398, 0.0], [-4.012, 10.09, 0.0], [0.0, 4.398, 0.0], [-4.012, 5.692, 2.006], [-2.006, 6.986, 2.006], [-8.024, 5.692, 2.006], [-6.018, 6.986, 2.006], [0.0, 5.692, 2.006], [2.006, 6.986, 2.006], [-2.006, 8.538, 4.012], [2.006, 2.846, 4.012], [-2.006, 2.846, 4.012], [-4.012, 4.398, 4.012], [-4.012, 10.09, 4.012], [0.0, 4.398, 4.012], [-4.012, 5.692, 6.018], [-2.006, 6.986, 6.018], [-8.024, 5.692, 6.018], [-6.018, 6.986, 6.018], [0.0, 5.692, 6.018], [2.006, 6.986, 6.018], [-4.002, 10.044, 7.963], [-4.043, 4.401, 7.956], [-0.004, 4.362, 8.064], [-2.039, 2.875, 7.996], [-1.991, 8.529, 8.014], [-6.016, 8.486, 8.151], [1.981, 6.844, 9.85], [-3.945, 11.397, 9.892], [-4.054, 5.796, 9.852], [-0.073, 5.586, 10.135], [-2.017, 6.992, 10.002], [-6.039, 7.067, 10.35], [-4.252, 10.062, 11.767], [-3.655, 4.496, 11.724], [-2.022, 2.31, 12.002], [-2.464, 8.394, 12.175], [-0.02, 4.559, 12.411], [-5.359, 5.943, 12.881], [2.049, 3.334, 13.454], [-2.104, 5.823, 13.562], [3.804, 6.033, 13.73], [-0.124, 8.852, 13.854], [0.901, 6.022, 14.499], [-1.071, 3.121, 14.568], [-4.077, 7.446, 14.74], [-2.117, 10.145, 14.954], [-6.501, 6.975, 16.115], [0.924, 3.868, 16.179], [-3.741, 5.049, 16.158], [-1.083, 5.263, 16.183], [-3.093, 2.438, 16.262], [-4.499, 9.816, 16.219], [-1.737, 7.83, 16.225], [-1.132, 1.04, 16.333], [-2.095, 10.278, 17.429], [-4.148, 7.416, 17.396], [-1.1, 3.171, 17.97], [0.885, 5.995, 17.963], [3.914, 6.006, 18.744], [1.885, 3.146, 18.715], [-0.105, 8.837, 18.729], [-2.111, 6.007, 18.708], [-5.125, 5.998, 19.478], [-3.117, 8.844, 19.454], [1.901, 7.424, 20.029], [-0.103, 4.577, 20.033]]}}], "notes_on_the_results": {"notes": ["the search could add or remove atoms at the chemical potentials given, as if from a reservoir, and the interface energy includes what that gained; had the two crystals been their only source, with pure elements left over or the alloy's proportions shifted, the same cells would give 1.32 J/m², or less if those elements reacted in turn"]}, "run_times": ["structure search with the learned potential PET-MAD (126 atoms): 733 s on 16 vCPUs (AMD EPYC).", "r²SCAN relaxation in our DFT code (126 atoms): 208 s on 16 vCPUs (AMD EPYC).", "r²SCAN single point in our DFT code (126 atoms): 1,050 s on 16 vCPUs (Intel Xeon)."]}